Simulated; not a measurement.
{"material": "amorphous SiO₂/largely crystalline HfO₂ with an oxide layer of 75% Ac and 25% Mg", "family": "dipole layers between amorphous silica and largely crystalline hafnia", "design": {"dopant": "Mg", "codopant": "Ac", "share": 75}, "added_cations_1e14_per_cm2": {"Ac": 5.44, "Mg": 1.81}, "method": "Learned potentials made this structure. NEP89 quenched the two films, and PET-MAD relaxed them, and then, with every mass set to 25 u, melted the middle of the stack at 5000 K, held it at 3200 K for 4.5 ps, cooled it to 1400 K in 9 ps and then to 100 K, and relaxed it. r²SCAN at 500 eV (PAW, Γ point, dipole correction) then relaxed it for up to 12 steps, towards 0.12 eV/Å. Atoms tagged 0 stayed where the potentials put them, and those tagged 2 moved as one body. The undoped stacks' and crystalline oxides' values were calculated beforehand in the DFT code, with the same PAW files. A threshold shift is the vacuum step of a blank, which is the same stack with a layer of HfO₂, less this stack's.", "check_against_measurements": "This method missed its check: for six elements, differences between mean shifts were 0.32 V off, where 0.25 was allowed and predicting no change gives 0.44. That supports a large change's direction, and not its size. The other quantities are unchecked. No measured shift was compared for Ac.", "limits": "There is no silicon channel, gate metal or fixed charge, and the layer was put at the interface by hand. The potentials have no explicit long-range electrostatics. PET-MAD's energies favour large dipoles more than r²SCAN's do, so it probably exaggerates differences between layers. The slab's free faces can set its gap. The melt's height is fixed by an assumed volume for each oxide, which the added thickness mostly repeats.", "note": "This is one small glass. Its step scatters from glass to glass by 0.6 to 1.2 V, depending on the layer, so only the mean of many is a prediction. A state's shares are as the DFT code divides it among the atoms, and another division would give other shares.", "zero_of_the_shifts": "The blank only adds HfO₂ to HfO₂, which should shift nothing, yet its vacuum step lies 0.26 ± 0.05 V from that of the stack with no layer, for an unknown cause. So the zero of these shifts is unsure by about that much, and those from the blank were mostly more negative than the measured ones.", "threshold_shift_of_all_cells_V": {"mean": -0.437, "standard_error": 0.076, "cells": 127, "mean_from_the_stack_with_no_layer": -0.168}, "r2SCAN": {"vacuum_step_hafnia_less_silica_eV": -0.235, "slab_gap_eV": 3.898, "highest_filled_state_shares": {"O": 0.95, "Si": 0.0, "Hf": 0.05, "Ac": 0.0, "Mg": 0.0}, "lowest_empty_state_shares": {"O": 0.67, "Si": 0.14, "Hf": 0.03, "Ac": 0.14, "Mg": 0.01}, "threshold_shift_V": -1.391, "largest_force_left_eV_per_angstrom": 0.15, "dopants": {"Ac": {"effective_coordination_number": 5.39, "oxygen_bond_angstrom": 2.515, "share_of_its_oxygens_on_Si": 0.33, "share_of_its_oxygens_on_Hf": 0.67}, "Mg": {"effective_coordination_number": 4.48, "oxygen_bond_angstrom": 2.024, "share_of_its_oxygens_on_Si": 0.78, "share_of_its_oxygens_on_Hf": 0.33}}, "Si_O_Si_bridges": 42, "oxygens_on_one_Si": 12, "O_O_bonds": 0}, "structure_from_the_learned_potentials": {"cell_angstrom": [10.5, 10.5, 30.0], "elements": "O Si O O O O O O O O O O O Si Si Si O O Si Si O O O O Si Si O Si Si O Si O Si O O O O Si O Si Si O O O Si O O O O O Si O O O O O O O Si O Si O Si O O Si Si Si Si O O O O Hf O O O Hf O O O Hf O O Hf O O Hf Hf O O Hf O O O O Hf O O O O Hf Hf O Hf O Hf Hf O Hf O O O Hf O O Hf O O Hf O O O Hf Hf O Hf O O O O Hf Hf O O Hf O O O O O Hf O O Ac Ac O Ac O O O Ac Mg O O O O Mg O O Ac O Ac", "tags": "1001100011101111001100100000111001101100011111010110100111100001110011001211212221112211222111111221212222212112122211212211211122122112211122211111111111111111111", "positions_angstrom": [[6.907, 8.905, 11.941], [8.002, 7.991, 6.307], [7.133, 3.147, 7.678], [7.812, 6.609, 9.768], [5.605, 4.615, 15.316], [8.863, 3.274, 5.77], [6.727, 7.056, 5.92], [1.797, 2.548, 8.757], [9.175, 8.289, 13.073], [6.92, 7.936, 14.393], [2.521, 8.179, 9.571], [3.029, 1.208, 6.843], [8.815, 0.186, 11.994], [5.956, 8.669, 13.256], [8.878, 4.504, 12.988], [3.246, 7.313, 12.85], [7.755, 9.486, 5.645], [6.931, 1.698, 5.421], [4.464, 3.478, 15.321], [2.451, 10.316, 12.173], [6.109, 5.636, 8.053], [7.339, 0.576, 7.781], [10.454, 4.695, 12.756], [2.779, 5.827, 8.658], [5.842, 5.8, 6.466], [6.678, 1.872, 8.548], [9.803, 2.257, 8.226], [6.895, 0.259, 6.222], [2.769, 9.745, 9.306], [3.364, 3.555, 14.17], [8.38, 7.207, 14.016], [10.271, 7.116, 8.438], [10.006, 3.238, 6.907], [0.843, 10.177, 11.986], [6.179, 4.641, 10.484], [5.298, 10.439, 6.225], [2.924, 6.417, 11.433], [6.666, 3.251, 11.205], [10.113, 4.796, 7.353], [2.876, 5.554, 7.059], [8.895, 7.682, 9.096], [7.049, 2.111, 10.078], [8.104, 3.569, 11.92], [4.862, 7.53, 12.9], [8.517, 9.091, 11.801], [0.045, 1.968, 12.997], [8.03, 8.326, 7.891], [5.457, 2.14, 15.097], [1.516, 6.285, 6.474], [5.415, 10.028, 13.924], [10.269, 0.861, 11.871], [4.183, 9.732, 8.39], [5.525, 2.704, 12.152], [0.881, 2.665, 6.258], [4.234, 6.1, 6.335], [9.154, 8.682, 10.36], [2.734, 8.884, 12.897], [1.345, 0.027, 8.817], [3.352, 6.811, 9.846], [3.01, 3.944, 6.865], [10.464, 6.344, 7.014], [6.355, 4.455, 5.65], [4.367, 0.51, 7.428], [8.073, 5.92, 13.081], [0.091, 1.693, 10.535], [6.313, 5.976, 9.594], [2.219, 2.569, 7.177], [7.271, 3.165, 6.065], [0.569, 1.51, 9.022], [4.974, 6.913, 9.908], [9.401, 7.14, 6.008], [5.075, 1.674, 8.331], [7.336, 10.105, 20.528], [9.205, 10.103, 24.151], [4.195, 7.522, 20.721], [2.243, 8.987, 19.001], [5.704, 8.64, 22.758], [9.117, 5.897, 20.486], [2.205, 0.863, 22.571], [2.206, 3.388, 22.76], [7.455, 0.897, 24.527], [0.528, 7.956, 18.864], [7.688, 9.569, 17.51], [2.434, 2.668, 18.717], [7.454, 7.521, 23.048], [3.953, 6.147, 24.519], [2.561, 6.66, 14.119], [5.844, 1.031, 20.432], [2.205, 10.105, 24.152], [3.956, 8.955, 24.579], [9.203, 0.857, 22.568], [9.13, 0.834, 20.493], [7.283, 4.837, 20.227], [9.041, 7.015, 18.694], [10.497, 8.858, 17.051], [7.566, 7.281, 20.929], [9.939, 2.086, 14.872], [3.955, 0.897, 24.523], [2.205, 8.638, 22.76], [6.091, 7.593, 18.838], [5.706, 6.114, 22.566], [4.209, 3.549, 19.003], [3.955, 2.272, 23.052], [9.205, 3.383, 22.763], [5.705, 4.856, 24.148], [7.452, 3.707, 24.578], [3.953, 7.524, 23.049], [1.998, 1.884, 16.878], [7.454, 8.955, 24.574], [5.573, 6.003, 20.411], [4.338, 8.263, 16.877], [0.456, 3.704, 24.578], [0.261, 1.87, 20.928], [5.706, 10.106, 24.151], [9.206, 8.634, 22.76], [0.452, 6.145, 24.528], [9.556, 0.119, 17.266], [4.252, 4.592, 20.648], [9.208, 6.107, 22.567], [7.788, 8.596, 19.299], [2.199, 6.112, 22.569], [3.955, 3.706, 24.577], [9.624, 4.388, 19.21], [4.159, 8.427, 18.928], [0.454, 7.518, 23.053], [1.384, 6.694, 17.595], [7.836, 3.39, 18.93], [8.69, 3.752, 14.455], [0.455, 8.954, 24.579], [7.454, 6.148, 24.519], [0.747, 0.907, 18.088], [2.204, 4.856, 24.151], [7.454, 2.27, 23.053], [0.235, 7.164, 20.728], [8.717, 1.576, 18.637], [0.455, 2.269, 23.052], [5.705, 3.389, 22.757], [5.891, 2.357, 18.77], [7.534, 2.169, 20.881], [0.721, 3.207, 15.889], [5.707, 0.863, 22.57], [9.205, 4.855, 24.151], [0.453, 0.895, 24.523], [0.423, 0.531, 15.602], [2.042, 3.794, 12.383], [10.173, 5.252, 16.861], [3.19, 0.367, 16.411], [2.135, 0.726, 20.133], [2.907, 1.109, 12.975], [4.855, 10.253, 19.13], [5.082, 5.28, 18.378], [6.274, 6.416, 16.635], [4.833, 1.377, 13.311], [3.162, 10.43, 10.715], [8.934, 6.762, 15.436], [7.739, 4.246, 17.14], [8.353, 1.404, 15.893], [7.15, 3.216, 15.526], [4.118, 1.968, 20.809], [3.727, 3.267, 16.752], [2.066, 8.681, 15.777], [9.722, 9.648, 19.46], [5.628, 0.12, 16.518]]}, "structure_after_r2SCAN": {"cell_angstrom": [10.5, 10.5, 30.0], "elements": "O Si O O O O O O O O O O O Si Si Si O O Si Si O O O O Si Si O Si Si O Si O Si O O O O Si O Si Si O O O Si O O O O O Si O O O O O O O Si O Si O Si O O Si Si Si Si O O O O Hf O O O Hf O O O Hf O O Hf O O Hf Hf O O Hf O O O O Hf O O O O Hf Hf O Hf O Hf Hf O Hf O O O Hf O O Hf O O Hf O O O Hf Hf O Hf O O O O Hf Hf O O Hf O O O O O Hf O O Ac Ac O Ac O O O Ac Mg O O O O Mg O O Ac O Ac", "tags": "1001100011101111001100100000111001101100011111010110100111100001110011001211212221112211222111111221212222212112122211212211211122122112211122211111111111111111111", "positions_angstrom": [[6.984, 8.904, 11.966], [8.002, 7.991, 6.307], [7.133, 3.147, 7.678], [7.829, 6.595, 9.753], [5.841, 4.58, 15.375], [8.863, 3.274, 5.77], [6.727, 7.056, 5.92], [1.797, 2.548, 8.757], [9.247, 8.179, 13.052], [6.995, 7.888, 14.398], [2.526, 8.155, 9.502], [3.029, 1.208, 6.843], [8.931, 0.135, 12.104], [6.038, 8.663, 13.279], [8.956, 4.444, 13.0], [3.35, 7.208, 12.806], [7.755, 9.486, 5.645], [6.931, 1.698, 5.421], [4.771, 3.386, 15.466], [2.526, 10.171, 12.254], [6.109, 5.636, 8.053], [7.339, 0.576, 7.781], [10.501, 4.747, 12.72], [2.779, 5.827, 8.658], [5.842, 5.8, 6.466], [6.678, 1.872, 8.548], [9.803, 2.257, 8.226], [6.895, 0.259, 6.222], [2.799, 9.729, 9.349], [3.634, 3.197, 14.358], [8.443, 7.132, 14.026], [10.271, 7.116, 8.438], [10.006, 3.238, 6.907], [0.933, 10.135, 11.94], [6.204, 4.629, 10.497], [5.298, 10.439, 6.225], [2.996, 6.406, 11.363], [6.708, 3.236, 11.24], [10.113, 4.796, 7.353], [2.876, 5.554, 7.059], [8.895, 7.682, 9.096], [7.049, 2.117, 10.07], [8.168, 3.542, 11.908], [4.935, 7.547, 12.846], [8.596, 9.062, 11.835], [0.212, 1.943, 13.01], [8.03, 8.326, 7.891], [5.787, 2.078, 15.248], [1.516, 6.285, 6.474], [5.498, 9.997, 13.981], [10.371, 0.836, 11.906], [4.183, 9.732, 8.39], [5.595, 2.68, 12.208], [0.881, 2.665, 6.258], [4.234, 6.1, 6.335], [9.168, 8.684, 10.35], [2.674, 8.692, 12.984], [1.403, 0.046, 8.875], [3.388, 6.822, 9.804], [3.01, 3.944, 6.865], [10.464, 6.344, 7.014], [6.355, 4.455, 5.65], [4.367, 0.51, 7.428], [8.09, 5.826, 13.14], [0.005, 1.624, 10.519], [6.332, 5.959, 9.602], [2.219, 2.569, 7.177], [7.271, 3.165, 6.065], [0.572, 1.512, 9.049], [5.01, 6.928, 9.866], [9.401, 7.14, 6.008], [5.075, 1.674, 8.331], [7.601, 10.053, 20.604], [9.48, 10.027, 24.244], [4.469, 7.468, 20.825], [2.518, 8.934, 19.012], [5.98, 8.563, 22.85], [9.396, 5.835, 20.58], [2.48, 0.786, 22.664], [2.481, 3.311, 22.852], [7.731, 0.82, 24.62], [0.803, 7.889, 18.965], [7.971, 9.504, 17.605], [2.69, 2.665, 18.82], [7.729, 7.445, 23.14], [4.229, 6.071, 24.612], [2.781, 6.23, 13.921], [6.107, 0.979, 20.518], [2.481, 10.028, 24.245], [4.231, 8.879, 24.672], [9.478, 0.78, 22.661], [9.394, 0.772, 20.588], [7.566, 4.779, 20.346], [9.321, 6.955, 18.792], [10.75, 8.818, 17.171], [7.856, 7.226, 21.026], [10.18, 2.006, 14.912], [4.231, 0.821, 24.615], [2.481, 8.561, 22.853], [6.37, 7.548, 18.946], [5.981, 6.037, 22.659], [4.478, 3.51, 19.143], [4.23, 2.196, 23.145], [9.48, 3.306, 22.856], [5.98, 4.78, 24.241], [7.727, 3.63, 24.67], [4.229, 7.447, 23.142], [2.3, 1.973, 16.952], [7.729, 8.879, 24.667], [5.851, 5.946, 20.505], [4.616, 8.265, 16.969], [0.732, 3.628, 24.67], [0.52, 1.804, 21.023], [5.981, 10.029, 24.244], [9.482, 8.558, 22.852], [0.728, 6.069, 24.62], [9.813, 0.095, 17.337], [4.539, 4.538, 20.793], [9.484, 6.03, 22.659], [8.072, 8.541, 19.398], [2.475, 6.035, 22.662], [4.231, 3.63, 24.67], [9.887, 4.33, 19.298], [4.438, 8.366, 19.025], [0.73, 7.441, 23.146], [1.597, 6.619, 17.692], [8.111, 3.335, 19.042], [8.883, 3.646, 14.447], [0.731, 8.877, 24.672], [7.73, 6.072, 24.612], [1.025, 0.918, 18.074], [2.48, 4.779, 24.243], [7.729, 2.193, 23.146], [0.515, 7.1, 20.834], [8.995, 1.523, 18.734], [0.731, 2.193, 23.144], [5.98, 3.313, 22.85], [6.165, 2.321, 18.891], [7.809, 2.111, 20.98], [0.95, 3.178, 15.896], [5.983, 0.787, 22.663], [9.48, 4.778, 24.244], [0.728, 0.818, 24.616], [0.606, 0.407, 15.59], [2.219, 4.08, 12.732], [10.343, 5.231, 16.93], [3.448, 0.428, 16.491], [2.403, 0.667, 20.186], [3.007, 0.883, 13.124], [5.091, 10.196, 19.251], [5.34, 5.248, 18.519], [6.503, 6.401, 16.72], [4.843, 1.436, 13.472], [3.275, 10.247, 10.802], [9.023, 6.719, 15.451], [7.988, 4.193, 17.247], [8.621, 1.379, 16.004], [7.433, 3.163, 15.641], [4.385, 1.914, 20.908], [4.053, 3.266, 16.913], [2.283, 8.845, 15.936], [10.02, 9.594, 19.583], [5.923, 0.02, 16.567]]}, "run_times": ["melt and quench of 2 cells with the learned potential PET-MAD, 64 runs (163 atoms): 2,132 to 4,833 s each on 4 vCPUs (AMD EPYC, Intel Xeon).", "r²SCAN relaxation, 127 runs (163 atoms): 269 to 2,180 s each on 16 vCPUs (AMD EPYC, Intel Xeon).", "HSE06 single point, 4 runs (163 atoms): 701 to 1,604 s each on 16 vCPUs (AMD EPYC, Intel Xeon)."]}